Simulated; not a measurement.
{"formula": "SrNbO3", "space_group": "Pnma", "property": "core-level shift in X-ray photoemission", "of": {"line": "O 1s", "reference": "IrO₂, in space group 136"}, "method": {"name": "r²SCAN without spin–orbit coupling, with a core electron lifted to the Fermi level on one atom in a supercell of 40 atoms, and the valence electrons relaxed (ΔSCF). Our own script subtracts the reference crystal's result", "program": "VASP 6.6.1", "known_error": "In our tests on 43 lines of metals it missed the measured shifts by 0.3 eV on average, and Pd's and Pt's in intermetallics were about 0.6 too high."}, "notes": ["The sites of O are numbered as the structure lists them, and a value without a site is the mean over its atoms.", "A positive shift is a higher binding energy than the reference's. The initial-state part is from the level's depth in the ground state, and the screening part is positive where the hole is screened less well than in the reference. Satellites, vibrations and surfaces are left out.", "The level's depth is from the crystal's own cell, and the screening part from two runs of the supercell with the same settings, with the hole and without. There the hole's atom is a species of its own, and the others may have softer PAW files.", "The reference was calculated at its measured structure."], "structure": {"cell": {"a": 5.687, "b": 8.08, "c": 5.692}, "sites": [["Sr", "4c", 0.012, 0.25, 0.5003], ["Nb", "4a", 0, 0, 0], ["O", "4c", 0.4965, 0.25, 0.4683], ["O", "8d", 0.2241, 0.516, 0.2759]], "relaxed_in": "r²SCAN", "starting_structure": "a measured one from the Crystallography Open Database"}, "values": {"binding_energy_from_the_fermi_level_eV": 531.09, "binding_energy_shift_eV": 1.09, "initial_state_part_eV": 0.5, "screening_part_eV": 0.59, "binding_energy_from_the_fermi_level_by_site_eV": {"O1": 531.11, "O2": 531.08}, "binding_energy_shift_by_site_eV": {"O1": 1.11, "O2": 1.08}, "initial_state_part_by_site_eV": {"O1": 0.51, "O2": 0.5}, "screening_part_by_site_eV": {"O1": 0.6, "O2": 0.58}, "counted_from": "the Fermi level", "reference_counted_from": "the Fermi level"}, "ground_state": {"method": "r²SCAN", "program": "our DFT code", "energy_above_hull_meV_per_atom": 0, "magnetic_order": "none"}, "run_times": {"this_property": ["VASP, r²SCAN ground state with its core levels, 2 runs: 61 s (6 atoms, 1,408 k-points) and 5.9 min (20 atoms, 350 k-points) on 16 vCPUs (AMD EPYC).", "VASP, r²SCAN ΔSCF core-level binding energy from a ground state and a core-hole run, 3 runs: from 5.7 min (40 atoms, 48 k-points) to 15 min (48 atoms, 75 k-points) on 16 vCPUs, summing to 32 min.", "Together these used 10 vCPU-hours.", "Its runs, timed or not, include those on its reference."]}}